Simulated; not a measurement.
{"formula": "BaSr2Np3N8", "space_group": "R3m", "property": "orbital make-up of the electronic states", "method": {"name": "r²SCAN, with Löwdin's projections of the states", "program": "our DFT code", "known_error": "In our tests on 61 crystals, our DFT code and VASP agreed within 0.05 eV on a centre and 1 point on a share nine times in ten, but another choice of orbitals often changes a share by 10 to 60% of itself, and typically moves a centre by 0.1 eV, or by 0.3 for an early metal's d and 0.7 for a metal's p."}, "notes": ["Our DFT code projects the states on free atoms' orbitals, made orthogonal by Löwdin's method, and our own script averages over energy, so counts and shares are approximate.", "A shell's centre is the mean energy of the middle 80% of its filled states, over all its element's atoms, and its marks are the means around their 10% and 90% points. Its count includes its share of the bonds, so a formally empty shell has one too.", "What a shell has below the lowest energy that is counted, as in the 2s bands of N, O and F, is left out, so its count can be short.", "Energies are from the valence-band top, and states are counted down to −12 eV, or −17 for Ba 5p. A shell may have gaps between its marks, so its centre is a mean and needn't be a level. Weight in a distant band can pull a mark far out, and the centre too.", "In reality the 5f states of Np are much changed by spin–orbit coupling and by correlation, which are left out, so their figures are only a rough guide.", "The shares of the highest filled and the lowest empty state are means over any states that are degenerate with them. Those within 0.3 eV can differ, since a flatter band nearby can outweigh that state.", "The rest of the states lies in shells that aren't named, such as most elements' outer s, or in no orbital, as between the atoms. Most metals' empty p shells aren't projected on, so their neighbours' counts and shares take in part of that weight.", "The empty d shells of Ba and Sr are projected on for the shares, and not for the counts.", "The d shells of Ba, Sr and Np are wide enough to take in part of the neighbours' states, so their weight in the filled states can be too high.", "These states are calculated without spin–orbit coupling, which would split Ba 5p.", "The remaining notes are on the crystal's structure and ground state.", "A partly filled 5f shell has several states in r²SCAN, and a calculation can end in one that is up to 0.1 eV per atom above the lowest, with another gap and another ranking of the magnetic orders.", "The ground state's moments on neptunium are the spins alone, without the orbital moments that spin–orbit coupling brings. The real moments on neptunium, and their order, may be quite different, or they may vanish.", "r²SCAN puts the filled 5f levels of neptunium too high and the empty ones too low, so the real gap may be much wider than r²SCAN's.", "With spin–orbit coupling a gap in r²SCAN is usually too narrow, so it needn't be nearer the real one than the gap without.", "r²SCAN can choose the wrong magnetic order, or give one to a crystal that really has none."], "caution": "The crystal's structure or ground state is in some doubt; see the notes after the results.", "values": {"filled_shells": {"Ba 5p": {"electrons_per_atom": 5.9, "centre_eV": -11.99, "lower_mark_eV": -13.4, "upper_mark_eV": -10.1}, "Np 6d": {"electrons_per_atom": 1.9, "centre_eV": -2.76, "lower_mark_eV": -5.7, "upper_mark_eV": -1.3}, "Np 5f": {"electrons_per_atom": 3.8, "centre_eV": -1.17, "lower_mark_eV": -2.6, "upper_mark_eV": -0.1}, "N 2p": {"electrons_per_atom": 3.9, "centre_eV": -1.98, "lower_mark_eV": -3.4, "upper_mark_eV": -0.8}}, "shares_within_0.3_eV_of_the_valence_band_top_percent": {"Np 5f": 73, "N 2p": 21, "Np 6d": 2, "Sr 4d": 1, "the rest": 2}, "shares_within_0.3_eV_of_the_conduction_band_bottom_percent": {"Np 5f": 86, "N 2p": 5, "Np 6d": 3, "Sr 4d": 2, "Ba 5d": 2, "the rest": 2}, "shares_of_the_highest_filled_state_percent": {"Np 5f": 94, "N 2p": 5, "the rest": 1}, "shares_of_the_lowest_empty_state_percent": {"Np 5f": 91, "Sr 4d": 2, "N 2p": 2, "Ba 5d": 2, "Np 6d": 1, "the rest": 1}, "other_spins_edge_below_the_valence_band_top_eV": 0.05, "other_spins_edge_above_the_conduction_band_bottom_eV": 0.18, "top_and_bottom_have_opposite_spins": false}, "structure": {"cell": {"a": 6.977, "c": 17.875}, "sites": [["Ba", "3a", 0, 0, 0], ["Sr", "3a", 0, 0, 0.2306], ["Sr", "3a", 0, 0, 0.6175], ["Np", "9b", 0.167, 0.833, 0.4513], ["N", "3a", 0, 0, 0.3899], ["N", "3a", 0, 0, 0.8435], ["N", "9b", 0.138, 0.862, 0.7267], ["N", "9b", 0.1918, 0.8082, 0.1763]], "relaxed_in": "r²SCAN", "starting_structure": "a calculated one from the Alexandria database"}, "ground_state": {"method": "r²SCAN", "program": "our DFT code", "energy_above_hull_meV_per_atom": 22, "magnetic_order": "ferrimagnetic", "kind_of_order_is_decided_in_this_method": false}, "notes_on_the_results": {"notes": ["The highest energy at which Ba 5p holds most of the states is −12.12 eV, with no empty range between that and the next filled states.", "The remaining notes are on the crystal's structure and ground state.", "The magnetic order is undecided, since the lowest states are too close to rank with confidence."]}, "run_times": {"this_property": ["Our DFT code, r²SCAN single point with density of states, 2 runs (14 atoms, 5×5×5 k-mesh, 10×10×10 k-mesh for the density of states, spin-polarised): 3.2 to 3.4 min each on 16 vCPUs (Intel Xeon).", "Of these, the runs added for the analysis of the shells (methods run: r²SCAN) used 55 vCPU-minutes.", "Of these, the runs added for the analysis of the band edges (methods run: r²SCAN) used 51 vCPU-minutes.", "A calculation may also rest on runs that weren't added for it."]}}